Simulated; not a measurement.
{"formula": "CaLa4Y15", "space_group": "P4/mmm", "property": "Bader charges", "method": {"name": "r²SCAN, with Bader's analysis of the density", "program": "our DFT code", "known_error": "In our tests on over 100 crystals, our DFT code's and VASP's mean charges of an element differed by 0.01 e in the median, and by about 0.3 e at most, in perchlorates, where our DFT code's match a calculation with all the electrons."}, "notes": ["Sites are numbered by element in the order of the structure's list, and are given only where an element's atoms differ by 0.05 e or more.", "A Bader charge is not an oxidation state: in a salt it's usually smaller, and in an alloy it also counts how the atoms share the space.", "Our own script averages the atoms' charges, and gives any maximum of the density on a bond between two like atoms of a non-metal or metalloid to those atoms.", "Electrons between the atoms, as in an electride, count as an atom's unless the density has a maximum there.", "The remaining notes are on the crystal's structure and ground state.", "r²SCAN can give a metal moments that are too large, or that the real one lacks, and can choose the wrong order."], "caution": "The crystal's structure or ground state is in some doubt; see the notes after the results.", "values": {"mean_charges_e": {"Ca": 1.12, "La": -0.12, "Y": 0.01}, "charges_of_unlike_sites_e": {"La1": -0.21, "La2": -0.04, "Y1": -0.54, "Y2": 0.1, "Y3": 0.16, "Y4": 0.09, "Y5": -0.05, "Y6": 0.04}, "mean_basin_volumes_Å3": {"Ca": 18.3, "La": 38.0, "Y": 34.8}, "electrons_outside_the_atoms_per_formula_unit": 0.71}, "structure": {"cell": {"a": 5.174, "c": 26.13}, "sites": [["Ca", "1a", 0, 0, 0], ["La", "2g", 0, 0, 0.2022], ["La", "2g", 0, 0, 0.4003], ["Y", "1c", 0.5, 0.5, 0], ["Y", "2e", 0, 0.5, 0.5], ["Y", "2h", 0.5, 0.5, 0.2009], ["Y", "2h", 0.5, 0.5, 0.4], ["Y", "4i", 0, 0.5, 0.1038], ["Y", "4i", 0, 0.5, 0.3011]], "relaxed_in": "r²SCAN", "starting_structure": "a calculated one from the Alexandria database"}, "ground_state": {"method": "r²SCAN", "program": "our DFT code", "energy_above_hull_meV_per_atom": 56, "magnetic_order": "antiferromagnetic"}, "notes_on_the_results": {"notes": ["The density has maxima away from the nuclei, whose 0.71 electrons per formula unit belong to no atom.", "The remaining notes are on the crystal's structure and ground state.", "In its magnetic order, a distortion strains the crystal by up to 0.2% and shifts atoms by up to 0.02 Å, which is averaged out in the structure that is given."]}, "run_times": {"this_property": ["Our DFT code, r²SCAN single point with Bader charges, with its SCF unconverged (40 atoms, 160 k-points, spin-polarised): 55 min on 16 vCPUs (AMD EPYC).", "Our DFT code, r²SCAN single point with Bader charges (40 atoms, 160 k-points, spin-polarised): 48 min on 32 vCPUs (Intel Xeon).", "Together these used 40 vCPU-hours."]}}